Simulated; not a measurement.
{"formula": "Ce3ReN6", "space_group": "Cmc2_1", "property": "plasma frequency and Fermi velocity", "method": {"name": "r²SCAN", "program": "The DFT code and BoltzTraP2 26.3.1", "known_error": "In our tests on 28 metals, its plasma frequencies missed the measured ones by 13% in the median and were mostly too high, most of all in the magnets Fe and FeSn, at 1.7 and 2.6 times the measured."}, "notes": ["BoltzTraP2 interpolated the bands from 301 irreducible k-points. The sums over the Fermi surface are at 300 K, without spin–orbit coupling. The plasma frequency is Drude's, unscreened. All electrons are taken to have one mean free path λ, which isn't calculated. Correlations that make electrons heavier are left out.", "These are the figures of the magnetic order that is given, and can change much with that order.", "Where Ce's 4f states lie at the Fermi level, their correlation can make the real velocity and plasma frequency far lower.", "The remaining notes are on the crystal's structure and ground state.", "r²SCAN leaves the 4f electron of trivalent Ce at the Fermi level, which can make an insulator a metal. A partly filled 4f shell has several states in r²SCAN, and a calculation can end in one that is up to 0.1 eV per atom above the lowest.", "r²SCAN can give a metal moments that are too large, or that the real one lacks, and can choose the wrong order."], "caution": "Some of these results are doubtful; see the notes after them.", "structure": {"cell": {"a": 9.259, "b": 11.812, "c": 5.625}, "sites": [["Ce", "4a", 0, 0.0981, 0], ["Ce", "8b", 0.2011, 0.3985, 0.0232], ["Re", "4a", 0, 0.304, 0.5731], ["N", "4a", 0, 0.2877, 0.2503], ["N", "4a", 0, 0.4486, 0.6796], ["N", "8b", 0.1522, 0.241, 0.7245], ["N", "8b", 0.1561, 0.0079, 0.2657]], "relaxed_in": "r²SCAN", "starting_structure": "a calculated one from the Alexandria database"}, "values": {"plasma_frequency_eV": 0.27, "rms_fermi_velocity_1e5_m_per_s": 0.26, "resistivity_times_mean_free_path_1e-16_ohm_m2": 198, "lowest_plasma_frequency_eV": 0.19, "highest_plasma_frequency_eV": 0.36, "resistivity_times_mean_free_path_along_best_axis_1e-16_ohm_m2": 107, "resistivity_times_mean_free_path_along_worst_axis_1e-16_ohm_m2": 361, "spin_polarisation_of_current_percent": 100}, "ground_state": {"method": "r²SCAN", "program": "dft", "energy_above_hull_meV_per_atom": 0, "magnetic_order": "ferromagnetic", "kind_of_order_is_decided_in_this_method": false}, "notes_on_the_results": {"notes": ["The plasma frequency is 0.36 eV along c, 0.21 along b and 0.19 along a, with a root mean square of 0.27.", "The resistivity times λ is 107 × 10⁻¹⁶ Ω m² along c, 332 along b and 361 along a, with a harmonic mean of 198.", "The mean plasma frequency is 0.27 eV for the majority spin and 0.00 eV for the minority spin, which add in squares. In these sums the two spins have 0.61 and 0.00 states per eV and atom. With one relaxation time, the current's spin polarisation is 100%, in favour of the majority spin.", "A plasma frequency under 0.2 eV may be mostly the k-mesh's noise.", "The remaining notes are on the crystal's structure and ground state.", "The magnetic order is undecided, since the lowest states are too close to rank with confidence.", "Spin–orbit coupling takes the ground state's density of states at the Fermi level from 0.65 to 0.87 per eV per atom. So large a change may come from a sharp peak, and is then unreliable."]}, "run_times": {"this_property": ["r²SCAN single point with band energies, 5 runs (20 atoms, 288 k-points, spin-polarised): from 46 s (bands at 48 k-points) to 4.4 min (bands at 320 k-points) on 16 vCPUs, summing to 11 min.", "BoltzTraP2, band interpolation and Boltzmann transport, 3 runs (20 atoms): from 5 s (26 bands, 48 irreducible k-points) to 6 s (27 bands, 301 irreducible k-points) on 4 vCPUs (AMD EPYC), summing to 16 s.", "Together these used 2.9 vCPU-hours."]}}